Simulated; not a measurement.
{"formula": "SrFe4Sn6", "space_group": "Fmm2", "property": "electric field gradients and quadrupole couplings", "method": {"name": "r²SCAN", "program": "dft", "known_error": "In our tests on 74 crystals, none a known magnet or with a U, 83 quadrupole couplings lay typically 10% from the measured ones, but small ones can be far off, and in four salts with nearly degenerate d orbitals Fe's Mössbauer splittings were mostly 1.6 to 3 times too large."}, "notes": ["The gradients are for atoms at rest. Vzz is the tensor's principal value of largest size. A coupling is the size of eQVzz/h, for the isotope's tabulated quadrupole moment Q (Stone, IAEA, INDC(NDS)-0833, 2021). A site's number counts its element's sites in the structure's order.", "Spin–orbit coupling is left out, which can move the gradients at and beside Sn. In our tests it moved some heavy elements' by next to nothing, and Bi's in Bi₂Se₃ by over half.", "The gradients are those of the magnetic state, whose order, uneven filling of the orbitals or slight distortion can give a site a gradient or an asymmetry that the structure's symmetry forbids. Where it makes a site's atoms differ, the largest is given. An NQR line leaves out the hyperfine field of that order, which would split it.", "The remaining notes are on the crystal's structure and ground state.", "r²SCAN puts the magnetic metals Cr, Fe and Co too low in energy beside many of their compounds, so one that has been made can seem unstable, most of all where that element is among its competing phases. r²SCAN puts grey tin, the reference for Sn, about 0.1 eV per atom too far below white tin, the metal (against the real difference in Mehl et al., arXiv:2010.07168). So a metal's formation energy can be about 0.1 eV too high for each Sn atom, as our fit to measured intermetallics also finds, with a wide scatter. That changes its energy above the hull only where elemental Sn is a competing phase.", "r²SCAN can give a metal moments that are too large, or that the real one lacks, and can choose the wrong order."], "caution": "Some of these results are doubtful; see the notes after them.", "values": {"sites": {"Sr": {"Vzz_1e21_V_per_m2": 2.6, "asymmetry": 0.11, "Vzz_axis": "along c", "isotope": "87Sr", "quadrupole_coupling_size_MHz": 19.2, "highest_NQR_line_MHz": 3.19}, "Fe1": {"Vzz_1e21_V_per_m2": -4.54, "asymmetry": 0.28}, "Fe2": {"Vzz_1e21_V_per_m2": -5.5, "asymmetry": 0.59}, "Sn1": {"Vzz_1e21_V_per_m2": 16.1, "asymmetry": 0.65}, "Sn2": {"Vzz_1e21_V_per_m2": -21.2, "asymmetry": 0.94}, "Sn3": {"Vzz_1e21_V_per_m2": -20.0, "asymmetry": 0.37}}}, "structure": {"cell": {"a": 9.592, "b": 10.329, "c": 9.53}, "sites": [["Sr", "4a", 0, 0, 0], ["Fe", "8c", 0, 0.149, 0.4456], ["Fe", "8d", 0.1297, 0, 0.5941], ["Sn", "8b", 0.25, 0.25, 0.0085], ["Sn", "8c", 0, 0.2099, 0.7232], ["Sn", "8d", 0.1882, 0, 0.304]], "relaxed_in": "r²SCAN", "starting_structure": "a calculated one from the Alexandria database"}, "ground_state": {"method": "r²SCAN", "program": "dft", "energy_above_hull_meV_per_atom": 159, "magnetic_order": "ferromagnetic"}, "notes_on_the_results": {"notes": ["At Fe1, Fe2, Sn1, Sn2 and Sn3, a coarser mesh of k-points may change the gradient by up to a quarter, or by 0.04 × 10²¹ V/m² where it is small.", "Where the asymmetry is near 1, Vzz's sign and axis say little.", "The remaining notes are on the crystal's structure and ground state.", "The crystal's relaxation began in space group Cm with 11 atoms in the primitive cell, and ended within 0.03 Å of the higher symmetry of space group Fmm2."]}, "run_times": {"this_property": ["r²SCAN single point with electric field gradients, 2 runs (11 atoms, spin-polarised): 61 s (432 k-points) and 3.0 min (800 k-points) on 16 vCPUs."]}}